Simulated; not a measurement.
{"formula": "La2AgInS5", "space_group": "Cmc2_1", "property": "electric field gradients and quadrupole couplings", "method": {"name": "r²SCAN", "program": "dft", "known_error": "In our tests on 74 crystals, 83 quadrupole couplings of various elements lay typically 10% from the measured ones, and within 25% four times in five, though small ones can be far off."}, "notes": ["The gradients are for atoms at rest. Vzz is the tensor's principal value of largest size. A coupling is the size of eQVzz/h, for the isotope's tabulated quadrupole moment Q (Stone, IAEA, INDC(NDS)-0833, 2021). A site's number counts its element's sites in the structure's order.", "Spin–orbit coupling is left out, which can move the gradients at and beside In. In our tests it moved some heavy elements' by next to nothing, and Bi's in Bi₂Se₃ by over half.", "The remaining notes are on the crystal's structure and ground state.", "r²SCAN puts Cu's and Ag's filled d levels too high, so such a compound's gap is typically 0.6 to 1.1 eV too narrow, and can close."], "caution": "Some of these results are doubtful; see the notes after them.", "values": {"sites": {"Ag": {"Vzz_1e21_V_per_m2": -3.94, "asymmetry": 0.76}, "La1": {"Vzz_1e21_V_per_m2": 5.77, "asymmetry": 0.93, "isotope": "139La", "quadrupole_coupling_size_MHz": 28.7, "highest_NQR_line_MHz": 5.59}, "La2": {"Vzz_1e21_V_per_m2": 7.77, "asymmetry": 0.26, "isotope": "139La", "quadrupole_coupling_size_MHz": 38.7, "highest_NQR_line_MHz": 8.23}, "In": {"Vzz_1e21_V_per_m2": 3.59, "asymmetry": 0.17, "Vzz_axis": "at 81° to its shortest bond (to S)", "isotope": "115In", "quadrupole_coupling_size_MHz": 66.9, "highest_NQR_line_MHz": 11.1}, "S1": {"Vzz_1e21_V_per_m2": -8.66, "asymmetry": 0.6, "isotope": "33S", "quadrupole_coupling_size_MHz": 14.5, "highest_NQR_line_MHz": 7.69}, "S2": {"Vzz_1e21_V_per_m2": 6.03, "asymmetry": 0.59, "isotope": "33S", "quadrupole_coupling_size_MHz": 10.1, "highest_NQR_line_MHz": 5.34}, "S3": {"Vzz_1e21_V_per_m2": -1.6, "asymmetry": 0.34, "isotope": "33S", "quadrupole_coupling_size_MHz": 2.68, "highest_NQR_line_MHz": 1.37}, "S4": {"Vzz_1e21_V_per_m2": 1.29, "asymmetry": 0.19, "isotope": "33S", "quadrupole_coupling_size_MHz": 2.17, "highest_NQR_line_MHz": 1.09}, "S5": {"Vzz_1e21_V_per_m2": 3.09, "asymmetry": 0.43, "isotope": "33S", "quadrupole_coupling_size_MHz": 5.19, "highest_NQR_line_MHz": 2.67}}}, "structure": {"cell": {"a": 4.091, "b": 17.466, "c": 11.437}, "sites": [["Ag", "4a", 0, 0.2283, 0], ["La", "4a", 0, 0.1166, 0.2901], ["La", "4a", 0, 0.1264, 0.67], ["In", "4a", 0, 0.4131, 0.4665], ["S", "4a", 0, 0.0313, 0.0553], ["S", "4a", 0, 0.3, 0.3269], ["S", "4a", 0, 0.3071, 0.6462], ["S", "4a", 0, 0.3691, 0.9837], ["S", "4a", 0, 0.4872, 0.2716]], "relaxed_in": "r²SCAN", "starting_structure": "a calculated one from the Alexandria database"}, "ground_state": {"method": "r²SCAN", "program": "dft", "energy_above_hull_meV_per_atom": 34, "magnetic_order": "none"}, "notes_on_the_results": {"notes": ["By Löwdin's projections, In's p orbital along the axis of Vzz holds 0.56 electrons, and the two across it 0.55 each on average. These counts move charge from anions to cations, so they compare only between sites with like neighbours, and to about 0.03 electron. In our tests an imbalance of under 0.2 electron followed the gradient poorly.", "Where the asymmetry is near 1, Vzz's sign and axis say little."]}, "run_times": {"this_property": ["r²SCAN single point with electric field gradients (18 atoms, 120 k-points): 45 s on 4 vCPUs (AMD EPYC).", "r²SCAN single point (18 atoms, 120 k-points): 65 s on 4 vCPUs (AMD EPYC).", "Together these used 7.3 vCPU-minutes."]}}